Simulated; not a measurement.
{"material": "amorphous SiO₂/largely crystalline HfO₂ with an oxide layer of 50% Ga and 50% V", "family": "dipole layers between amorphous silica and largely crystalline hafnia", "design": {"dopant": "V", "codopant": "Ga", "share": 50}, "added_cations_1e14_per_cm2": {"Ga": 3.63, "V": 3.63}, "method": "Learned potentials made this structure. NEP89 quenched the two films, and PET-MAD relaxed them, and then, with every mass set to 25 u, melted the middle of the stack at 5000 K, held it at 3200 K for 4.5 ps, cooled it to 1400 K in 9 ps and then to 100 K, and relaxed it. r²SCAN at 500 eV (PAW, Γ point, dipole correction) then relaxed it for up to 12 steps, towards 0.12 eV/Å. Atoms tagged 0 stayed where the potentials put them, and those tagged 2 moved as one body. The undoped stacks' and crystalline oxides' values were calculated beforehand in the DFT code, with the same PAW files. A threshold shift is the vacuum step of a blank, which is the same stack with a layer of HfO₂, less this stack's.", "check_against_measurements": "This method missed its check: for six elements, differences between mean shifts were 0.32 V off, where 0.25 was allowed and predicting no change gives 0.44. That supports a large change's direction, and not its size. The other quantities are unchecked. No measured shift was compared for Ga. No measured shift was compared for V.", "limits": "There is no silicon channel, gate metal or fixed charge, and the layer was put at the interface by hand. The potentials have no explicit long-range electrostatics. PET-MAD's energies favour large dipoles more than r²SCAN's do, so it probably exaggerates differences between layers. The slab's free faces can set its gap. The melt's height is fixed by an assumed volume for each oxide, which the added thickness mostly repeats.", "note": "This is one small glass. Its step scatters from glass to glass by 0.6 to 1.2 V, depending on the layer, so only the mean of many is a prediction. A state's shares are as the DFT code divides it among the atoms, and another division would give other shares.", "zero_of_the_shifts": "The blank only adds HfO₂ to HfO₂, which should shift nothing, yet its vacuum step lies 0.26 ± 0.05 V from that of the stack with no layer, for an unknown cause. So the zero of these shifts is unsure by about that much, and those from the blank were mostly more negative than the measured ones. This layer's mean shift is negative from the blank and positive from the stack with no layer, so the calculation doesn't show which way it moves a threshold.", "threshold_shift_of_all_cells_V": {"mean": -0.063, "standard_error": 0.073, "cells": 124, "mean_from_the_stack_with_no_layer": 0.216}, "r2SCAN": {"vacuum_step_hafnia_less_silica_eV": -0.48, "slab_gap_eV": 2.049, "highest_filled_state_shares": {"Si": 0.0, "O": 0.95, "Hf": 0.05, "Ga": 0.0, "V": 0.0}, "lowest_empty_state_shares": {"Si": 0.0, "O": 0.26, "Hf": 0.03, "Ga": 0.01, "V": 0.71}, "threshold_shift_V": -0.372, "largest_force_left_eV_per_angstrom": 0.067, "dopants": {"Ga": {"effective_coordination_number": 4.17, "oxygen_bond_angstrom": 1.862, "share_of_its_oxygens_on_Si": 0.25, "share_of_its_oxygens_on_Hf": 0.62}, "V": {"effective_coordination_number": 3.91, "oxygen_bond_angstrom": 1.726, "share_of_its_oxygens_on_Si": 0.06, "share_of_its_oxygens_on_Hf": 0.69}}, "Si_O_Si_bridges": 45, "oxygens_on_one_Si": 6, "O_O_bonds": 0}, "structure_from_the_learned_potentials": {"cell_angstrom": [10.5, 10.5, 29.0], "elements": "Si O Si O O O O O O Si O O O O Si Si O Si O Si O O O O Si O Si Si O O Si O O Si Si Si O O O Si O Si O O O Si Si Si Si O O O O O O O O O O O Si Si O O Si O O Si O O O O O O O Hf Hf O O Hf O O O Hf O O Hf O Hf O O Hf O Hf O O Hf Hf O O Hf O O Hf O O O O Hf Hf Hf O O O O O Hf O Hf O O O O O O O O Hf Hf O O O Hf Hf Hf O O O O O O Hf Hf O Ga V O O Ga O O O O V O O O O V O Ga O O V Ga O O O", "tags": "000101000011010100011110011110011111011001010010000110010001110111100011112121111121212121212111112212112121222211122122222112111221221212221222111111111111111111111111", "positions_angstrom": [[9.522, 5.212, 6.289], [1.116, 10.161, 7.499], [8.882, 2.516, 6.282], [1.487, 9.809, 11.704], [2.77, 6.05, 5.456], [7.962, 2.243, 12.286], [8.828, 3.955, 5.505], [6.67, 3.954, 8.855], [2.35, 8.626, 5.574], [1.227, 9.735, 5.91], [5.275, 0.787, 15.521], [9.741, 5.645, 12.358], [7.623, 1.512, 6.015], [4.838, 8.287, 10.061], [9.323, 7.994, 6.229], [3.274, 4.431, 9.062], [2.025, 3.406, 5.194], [4.542, 7.228, 8.74], [2.175, 1.933, 7.245], [2.623, 0.338, 11.148], [8.543, 1.368, 10.161], [0.193, 1.301, 8.981], [2.434, 1.858, 11.624], [5.944, 7.46, 7.921], [6.15, 8.318, 6.541], [3.986, 10.206, 11.671], [8.98, 6.985, 11.886], [9.942, 7.949, 9.373], [2.692, 0.431, 9.517], [8.635, 5.38, 7.657], [1.447, 2.0, 5.787], [4.611, 7.973, 18.721], [5.927, 2.205, 10.698], [6.64, 7.913, 13.73], [8.996, 2.652, 11.064], [1.585, 3.231, 11.417], [1.71, 0.561, 5.067], [4.2, 3.141, 9.2], [6.491, 10.286, 11.521], [3.375, 7.465, 6.025], [9.518, 6.581, 5.446], [6.578, 1.406, 11.909], [7.717, 8.217, 6.121], [4.11, 5.805, 9.427], [3.365, 7.484, 7.65], [2.111, 4.739, 6.17], [0.919, 8.3, 11.735], [8.258, 4.146, 8.632], [6.875, 0.624, 7.181], [3.033, 4.495, 7.466], [9.944, 7.774, 7.735], [5.568, 1.811, 13.141], [0.033, 2.745, 11.521], [5.924, 9.937, 6.633], [8.842, 2.826, 7.88], [9.693, 9.504, 9.7], [4.935, 7.755, 5.57], [0.576, 4.932, 6.669], [10.242, 9.147, 5.54], [0.868, 7.665, 10.201], [9.279, 0.428, 9.1], [5.722, 2.705, 9.214], [5.98, 1.523, 8.174], [8.836, 7.068, 10.231], [5.217, 9.194, 11.412], [8.804, 4.013, 10.161], [7.617, 7.084, 12.734], [1.67, 0.915, 8.397], [10.326, 1.927, 5.91], [8.086, 10.448, 8.026], [1.994, 4.04, 10.018], [5.372, 8.243, 12.742], [6.335, 6.958, 15.087], [9.936, 9.413, 19.594], [1.404, 4.687, 23.929], [1.044, 10.454, 18.527], [8.41, 6.132, 22.399], [1.71, 7.284, 12.823], [6.717, 6.616, 17.718], [10.242, 7.449, 19.828], [8.529, 3.452, 19.753], [1.009, 5.787, 15.037], [6.652, 2.296, 21.923], [10.434, 2.806, 19.642], [1.398, 2.243, 23.866], [3.372, 7.609, 15.61], [3.153, 3.539, 23.505], [1.4, 6.408, 20.252], [6.654, 3.546, 23.509], [1.241, 1.143, 20.295], [4.907, 9.937, 23.925], [4.877, 7.303, 16.815], [10.151, 7.539, 21.908], [3.144, 5.339, 19.484], [4.322, 5.326, 17.625], [9.72, 1.384, 18.295], [8.917, 2.892, 16.633], [3.132, 2.016, 19.619], [6.657, 10.266, 22.112], [8.41, 9.944, 23.923], [6.871, 2.337, 19.769], [3.157, 5.01, 22.113], [5.591, 9.224, 16.823], [5.104, 9.99, 18.673], [10.154, 10.265, 22.102], [1.841, 3.756, 19.848], [3.152, 2.289, 21.918], [10.411, 4.122, 17.796], [4.908, 0.88, 22.403], [10.157, 8.793, 23.491], [1.405, 0.877, 22.391], [10.146, 2.293, 21.912], [0.362, 8.512, 15.02], [8.203, 4.514, 15.88], [3.066, 10.358, 18.844], [8.406, 2.251, 23.875], [4.908, 6.128, 22.402], [0.04, 2.728, 15.515], [3.159, 8.791, 23.496], [6.668, 7.544, 21.917], [3.161, 7.537, 21.913], [3.159, 10.262, 22.105], [4.901, 4.689, 23.933], [4.227, 2.041, 17.681], [8.749, 9.574, 17.023], [1.407, 7.496, 23.861], [0.678, 8.276, 17.897], [1.646, 1.796, 16.04], [6.496, 7.16, 19.671], [8.417, 7.5, 23.874], [6.656, 5.016, 22.12], [5.02, 1.058, 20.187], [8.405, 0.884, 22.397], [1.406, 6.123, 22.395], [7.1, 10.397, 15.982], [4.9, 2.246, 23.879], [8.474, 6.578, 20.101], [4.912, 7.497, 23.872], [8.406, 4.694, 23.93], [10.156, 5.01, 22.109], [4.908, 6.071, 20.331], [6.662, 8.794, 23.501], [10.153, 3.54, 23.501], [1.408, 9.937, 23.916], [7.692, 6.152, 16.229], [4.744, 2.053, 14.647], [2.348, 3.798, 16.445], [6.864, 9.092, 19.465], [0.807, 5.483, 13.186], [1.86, 5.911, 17.764], [0.972, 10.49, 16.523], [4.381, 3.653, 19.486], [3.055, 1.801, 14.573], [4.931, 3.587, 17.454], [9.89, 8.295, 12.273], [1.69, 1.918, 18.059], [7.275, 9.256, 14.365], [6.543, 3.436, 17.939], [10.121, 8.513, 16.548], [1.905, 4.202, 12.654], [8.366, 10.296, 18.93], [6.83, 0.758, 18.139], [7.947, 1.581, 15.593], [1.124, 4.878, 16.713], [1.863, 7.496, 14.73], [9.305, 7.025, 16.581], [8.176, 0.953, 20.358], [5.069, 3.49, 15.627]]}, "structure_after_r2SCAN": {"cell_angstrom": [10.5, 10.5, 29.0], "elements": "Si O Si O O O O O O Si O O O O Si Si O Si O Si O O O O Si O Si Si O O Si O O Si Si Si O O O Si O Si O O O Si Si Si Si O O O O O O O O O O O Si Si O O Si O O Si O O O O O O O Hf Hf O O Hf O O O Hf O O Hf O Hf O O Hf O Hf O O Hf Hf O O Hf O O Hf O O O O Hf Hf Hf O O O O O Hf O Hf O O O O O O O O Hf Hf O O O Hf Hf Hf O O O O O O Hf Hf O Ga V O O Ga O O O O V O O O O V O Ga O O V Ga O O O", "tags": "000101000011010100011110011110011111011001010010000110010001110111100011112121111121212121212111112212112121222211122122222112111221221212221222111111111111111111111111", "positions_angstrom": [[9.522, 5.212, 6.289], [1.116, 10.161, 7.499], [8.882, 2.516, 6.282], [1.512, 9.853, 11.642], [2.77, 6.05, 5.456], [8.022, 2.24, 12.264], [8.828, 3.955, 5.505], [6.67, 3.954, 8.855], [2.35, 8.626, 5.574], [1.227, 9.735, 5.91], [5.322, 0.965, 15.511], [9.816, 5.648, 12.294], [7.623, 1.512, 6.015], [4.811, 8.319, 10.011], [9.323, 7.994, 6.229], [3.286, 4.438, 9.054], [2.025, 3.406, 5.194], [4.542, 7.228, 8.74], [2.175, 1.933, 7.245], [2.664, 0.365, 11.104], [8.554, 1.391, 10.14], [0.2, 1.298, 8.985], [2.476, 1.887, 11.558], [5.944, 7.46, 7.921], [6.15, 8.318, 6.541], [4.024, 10.241, 11.638], [9.044, 6.98, 11.831], [9.962, 7.967, 9.351], [2.73, 0.432, 9.476], [8.635, 5.38, 7.657], [1.447, 2.0, 5.787], [4.702, 8.2, 18.506], [5.966, 2.242, 10.689], [6.704, 7.985, 13.599], [9.039, 2.667, 11.05], [1.622, 3.251, 11.384], [1.71, 0.561, 5.067], [4.198, 3.141, 9.198], [6.534, 10.293, 11.394], [3.375, 7.465, 6.025], [9.518, 6.581, 5.446], [6.657, 1.395, 11.843], [7.717, 8.217, 6.121], [4.128, 5.804, 9.422], [3.365, 7.484, 7.65], [2.111, 4.739, 6.17], [0.979, 8.334, 11.639], [8.258, 4.146, 8.632], [6.875, 0.624, 7.181], [3.033, 4.495, 7.466], [9.944, 7.774, 7.735], [5.66, 1.753, 13.085], [0.077, 2.754, 11.492], [5.924, 9.937, 6.633], [8.842, 2.826, 7.88], [9.682, 9.511, 9.7], [4.935, 7.755, 5.57], [0.576, 4.932, 6.669], [10.242, 9.147, 5.54], [0.919, 7.711, 10.108], [9.279, 0.43, 9.094], [5.722, 2.71, 9.208], [5.98, 1.523, 8.174], [8.884, 7.054, 10.184], [5.242, 9.229, 11.337], [8.827, 4.023, 10.149], [7.675, 7.11, 12.644], [1.67, 0.915, 8.397], [10.326, 1.927, 5.91], [8.086, 10.448, 8.026], [1.99, 4.069, 9.984], [5.414, 8.267, 12.64], [6.385, 7.062, 14.946], [10.014, 9.622, 19.348], [1.472, 4.924, 23.664], [1.126, 10.628, 18.276], [8.478, 6.368, 22.134], [1.823, 7.312, 12.656], [6.804, 6.766, 17.541], [10.308, 7.66, 19.581], [8.59, 3.662, 19.467], [1.105, 5.949, 14.886], [6.721, 2.533, 21.658], [10.491, 2.993, 19.393], [1.466, 2.48, 23.601], [3.485, 7.789, 15.408], [3.221, 3.776, 23.24], [1.468, 6.622, 19.996], [6.722, 3.783, 23.245], [1.295, 1.335, 20.033], [4.976, 10.174, 23.661], [4.975, 7.471, 16.621], [10.219, 7.776, 21.643], [3.206, 5.534, 19.276], [4.384, 5.516, 17.406], [9.764, 1.594, 18.012], [8.98, 3.029, 16.374], [3.192, 2.205, 19.37], [6.726, 10.503, 21.847], [8.478, 10.18, 23.658], [6.94, 2.548, 19.507], [3.226, 5.247, 21.849], [5.727, 9.36, 16.588], [5.186, 10.206, 18.397], [10.222, 10.502, 21.837], [1.896, 3.942, 19.591], [3.22, 2.526, 21.653], [10.472, 4.292, 17.548], [4.976, 1.117, 22.138], [10.225, 9.029, 23.227], [1.473, 1.114, 22.126], [10.214, 2.53, 21.647], [0.517, 8.697, 14.766], [8.266, 4.659, 15.637], [3.13, 10.535, 18.584], [8.474, 2.488, 23.61], [4.976, 6.365, 22.137], [0.104, 2.919, 15.25], [3.227, 9.028, 23.231], [6.736, 7.781, 21.652], [3.229, 7.774, 21.648], [3.227, 10.499, 21.84], [4.97, 4.926, 23.669], [4.286, 2.216, 17.492], [8.847, 9.768, 16.775], [1.475, 7.732, 23.596], [0.721, 8.425, 17.634], [1.68, 1.964, 15.803], [6.57, 7.396, 19.458], [8.485, 7.737, 23.609], [6.724, 5.253, 21.855], [5.093, 1.255, 19.931], [8.473, 1.121, 22.132], [1.474, 6.36, 22.13], [7.2, 10.55, 15.746], [4.968, 2.483, 23.614], [8.548, 6.804, 19.857], [4.98, 7.733, 23.607], [8.475, 4.931, 23.665], [10.224, 5.247, 21.844], [4.982, 6.28, 20.072], [6.73, 9.03, 23.237], [10.221, 3.777, 23.236], [1.476, 10.174, 23.651], [7.765, 6.278, 16.064], [4.8, 2.154, 14.527], [2.441, 3.944, 16.238], [6.957, 9.318, 19.197], [0.907, 5.544, 13.078], [1.948, 6.084, 17.551], [1.005, 10.656, 16.278], [4.447, 3.85, 19.249], [3.124, 1.871, 14.386], [4.973, 3.778, 17.244], [9.962, 8.286, 12.199], [1.734, 2.089, 17.812], [7.346, 9.359, 14.155], [6.595, 3.629, 17.67], [10.209, 8.702, 16.267], [1.978, 4.216, 12.611], [8.455, 10.51, 18.672], [6.923, 0.968, 17.869], [8.017, 1.738, 15.309], [1.22, 5.029, 16.519], [1.985, 7.631, 14.544], [9.348, 7.241, 16.236], [8.262, 1.177, 20.095], [5.092, 3.652, 15.407]]}, "run_times": ["melt and quench of 2 cells with the learned potential PET-MAD, 64 runs (168 atoms): 2,579 to 6,578 s each on 4 vCPUs (AMD EPYC, Intel Xeon).", "r²SCAN relaxation, 128 runs (168 atoms): 126 to 1,663 s each on 16 vCPUs (AMD EPYC, Intel Xeon).", "HSE06 single point, 4 runs (168 atoms): 616 to 1,709 s each on 16 vCPUs (AMD EPYC, Intel Xeon)."]}